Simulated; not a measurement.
{"formula": "Cs3InV2Cl9", "space_group": "C2/m", "property": "band gap", "method": {"name": "HSE06, without phonons or spin–orbit coupling", "program": "dft", "known_error": "In our tests on 44 magnetic insulators of 3d metals, HSE06 missed the measured gap, mostly an edge of absorption, by 0.7 eV on average, and was usually too wide."}, "notes": ["Whether the gap is direct is judged in the zone of the magnetic cell, which is twice as large as the crystal's primitive cell and folds its bands.", "HSE06 can hold up moments and open a false gap in a compound that is really a metal, as many with one d electron or a mixed valence are.", "HSE06 with spin–orbit coupling isn't set up here for magnets.", "Spin–orbit coupling, which is left out, may change this gap.", "The remaining notes are on the crystal's structure and ground state.", "r²SCAN+U+rVV10 can choose the wrong magnetic order, or give one to a crystal that really has none.", "With a U, an order of the d orbitals can distort a crystal far more than it really does."], "caution": "Some of these results are doubtful; see the notes after them.", "values": {"band_gap_eV": 0.94, "gap_type": "direct", "least_direct_gap_eV": 0.94, "band_gap_with_spin_orbit_eV": null, "sizes_of_the_largest_moments_within_atomic_spheres_μB": {"V": 2.4}}, "structure": {"cell": {"a": 12.574, "b": 7.337, "c": 9.226, "beta": 90.48}, "sites": [["Cs", "2a", 0, 0, 0], ["Cs", "4i", 0.3325, 0, 0.34], ["In", "2c", 0, 0, 0.5], ["V", "4i", 0.3354, 0, 0.8501], ["Cl", "2b", 0, 0.5, 0], ["Cl", "4e", 0.25, 0.25, 0], ["Cl", "4i", 0.1796, 0, 0.7012], ["Cl", "8j", 0.0895, 0.2694, 0.3023]], "relaxed_in": "r²SCAN+U+rVV10 (U = 1 eV on V)", "starting_structure": "a calculated one from the Alexandria database"}, "ground_state": {"method": "r²SCAN+U+rVV10", "program": "dft", "energy_above_hull_meV_per_atom": 108, "band_gap_eV": 0.19, "magnetic_order": "antiferromagnetic"}, "notes_on_the_results": {"notes": ["HSE06's state is the lower of two that were found with the d or f orbitals filled differently, by 5 meV per atom.", "The remaining notes are on the crystal's structure and ground state.", "The crystal's relaxation began in space group P-3m1 with 15 atoms in the primitive cell, and didn't keep that symmetry."]}, "run_times": {"this_property": ["HSE06 single point with band energies, 3 runs (30 atoms, 12 k-points, spin-polarised): from 80 s (bands at 6 k-points) to 1.8 min (bands at 7 k-points) on 32 vCPUs, summing to 4.8 min.", "PBEsol+U single point, 2 runs (30 atoms, 4 k-points, spin-polarised): 10 to 11 s each on 4 vCPUs (AMD EPYC).", "PBEsol+U search for the lowest filling of the orbitals (30 atoms, 4 k-points, spin-polarised, light settings): 10 min on 4 vCPUs (AMD EPYC).", "Together these used 3.3 vCPU-hours."]}}